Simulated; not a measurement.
{"what": "Modifying a surface, as before an etch: OH replaced by Cl, on 4H-SiC(0001), with one OH on each top Si atom", "coverage": "6 exchanges in the cell, which is 6.1 per nm², or 1/2 for each (1×1) cell of the unreconstructed face", "series": "The coverage changes, through 1, 3, 6, 9 and 12 in the cell.", "method": "Plane-wave PAW DFT in our DFT code, with a smooth cutoff centred on 570 eV, a Γ-centred 3×3 mesh, a dipole correction, and Gaussian smearing of 0.02 eV, extrapolated to zero. Slabs and gases were relaxed in r²SCAN+rVV10. RPBE, rev-vdW-DF2 and HSE06 are single points on the r²SCAN+rVV10 structures and lattice, and of those only rev-vdW-DF2 has dispersion. The cell keeps the untreated lattice, so a modified layer can be strained. Energies have no zero-point, thermal or spin–orbit terms, and none is a barrier. Each slab's energy had a search for lower electronic states, spin-polarised ones included (a lighter one in HSE06). Each gas is the lowest of a few shapes, in each functional's own lowest spin, which needn't be the measured ground state.", "starting_surface": "C₄₈H₂₄O₁₂Si₄₈, over 98.3 Å². The slab was cut from the bulk crystal, with 4 bilayers and an H-capped back. The lowest bilayer and its H are held. The best arrangements from annealing with the learned potential PET-MAD-S were at most 0.01 eV lower in DFT. The full, ordered layer is an idealised ending. It ends on a hexagonally stacked bilayer, which is one of this polytype's two sorts of terrace.", "search": "Basin hopping with short anneals, on the learned potentials PET-MAD-XS and PET-MAD-S (1.6), which have no spin, tried 8,885 structures, with the added atoms on the surface, in its bonds and beneath it. The lowest structures with other added elements were also tried here, first on a learned potential. The surface's own atoms could move, but none was added or lost beyond the exchange, which fixes only the net composition. A structure didn't count if a molecule had come off (but for a hydride that hydrogen bonds hold), if two like added atoms had bonded, if one lay among the held atoms, or if it stood over 6 Å above the starting top. Nor did one in which another OH had come apart, though that can be downhill by itself. DFT calculated 9 of them and relaxed 9, with PET-MAD-S choosing the optimiser's steps. The lowest in this cell needn't be the real surface's form, nor one that it can reach.", "known_errors": "This kind's check against measurements passed for structures, and missed for energies and levels. In r²SCAN+rVV10, 25 bond lengths of adatoms on metals, Si and Ge were off by a mean 1.3% (0.03 Å), and the commonest site was right in all 30 layers, though for I on Ni(100) the lowest structure was a rebuilt one, and not the measured overlayer. It overbound H, O, Cl and I on metals by a mean 12% of the bond to the free atom (0.41 eV in 14 cases, against a mark of 8%), and by 28% in the four with a halogen. On those 14, rev-vdW-DF2 erred by 12% and RPBE by 5%. They take the lowest calculated coverage, which can be below the measured one. In r²SCAN+rVV10, eight changes of a work function, ionisation energy or electron affinity were off by a mean 38% (0.51 eV, against a mark of 25%), and 11 of 12 measured signs were right. The largest error was 87% (2.6 eV), for O on diamond, where the search found a rebuilt layer that the real surface needn't have. No binding energy was checked on a semiconductor. Against nine measured enthalpies of reactions among main-group gases, the bare electronic energies were off by a mean 2% (0.16 eV) in r²SCAN+rVV10, 8% in RPBE, 5% in rev-vdW-DF2 and 2% in HSE06. Against four of tungsten's fluorides, which also lack spin–orbit coupling, r²SCAN+rVV10 overbound by a mean 7% (0.9 eV). Removal energies haven't been checked against measurements, and aren't etch rates. They can jump by several eV between coverages, with how well the hole heals. Of about 1,600 whose remaining atoms another calculation also reached, a fifth were over 10% lower with the rest in its lowest known form. RPBE's removal energies can be far below the others'. In one test each on Si, TiN and HfO₂, relaxing the slabs in RPBE at its own volume raised them by 1, 5 and 19% (up to 0.65 eV), which closed under a fifth of that difference. A second search, twice as hard and from another seed, ended over 0.05 eV a cell above or below the first in 3 of 78 plain overlayers, and in 33 of 76 rebuilt layers. Those 33 differed by a median 3% of the mean reaction energy (0.04 eV), and four by over 10%. On the same structures and one k-point, VASP differed from our DFT code by a mean 0.7% in both 173 reaction energies (0.01 eV) and 100 removal energies (0.03 eV).", "lowest_structure_in_r²SCAN+rVV10": "The added atoms lie on the surface, and break none of its back bonds.", "reaction_energies_eV (negative is downhill)": [{"reaction": "OH(surface) + HCl(g) → Cl(surface) + H₂O(g)", "mean_from_the_starting_surface": {"r²SCAN+rVV10": 0.48, "RPBE": 0.57, "rev-vdW-DF2": 0.44, "HSE06": 0.51}, "methods_on_its_sign": "they agree", "mean_from_3_to_6_in_the_cell": {"r²SCAN+rVV10": 0.54, "RPBE": 0.63, "rev-vdW-DF2": 0.49, "HSE06": 0.57}}, {"reaction": "OH(surface) + 1/2 Cl₂(g) → Cl(surface) + 1/2 O₂(g) + 1/2 H₂(g)", "mean_from_the_starting_surface": {"r²SCAN+rVV10": 2.0, "RPBE": 2.02, "rev-vdW-DF2": 2.01, "HSE06": 2.15}, "methods_on_its_sign": "they agree"}], "taking_off_an_atom": {"about": "The energy to take one atom of the surface into the gas, alone or with ligands from within 5 Å. PET-MAD-S ranked up to 12 unlike atoms that have enough within that reach, mostly with only their own and the nearest others, and DFT relaxed what the easiest of those left behind. That had no further search, so each value is an upper bound on its reaction's energy in this cell. A lone atom was taken from a modified site. Bonds and moves are net changes, since a like atom can drop into the hole. Only these products were tried.", "from_this_surface": [{"leaves_as": "SiCl(g)", "its_unpaired_electrons_in_r²SCAN+rVV10": 1, "energy_eV": {"r²SCAN+rVV10": 8.86, "RPBE": 7.16, "rev-vdW-DF2": 8.58, "HSE06": 8.55}, "methods_on_the_sign": "they agree", "bonds_cut": {"C–Si": 3}, "its_ligands": "It had 1 of its 1 ligand already. For this product no atom was tried with its neighbours' ligands, which could cost less.", "atoms_tried": 4, "largest_move_of_the_rest_Å": 0.26}, {"leaves_as": "SiCl₄(g)", "its_unpaired_electrons_in_r²SCAN+rVV10": 0, "energy_eV": {"r²SCAN+rVV10": 8.31, "RPBE": 5.13, "rev-vdW-DF2": 7.77, "HSE06": 7.05}, "methods_on_the_sign": "they agree", "bonds_cut": {"C–Si": 3, "Si–Cl": 3}, "its_ligands": "It had 1 of its 4 ligands, and took 3 from other atoms.", "atoms_tried": 3, "largest_move_of_the_rest_Å": 0.79}, {"leaves_as": "CCl₄(g)", "its_unpaired_electrons_in_r²SCAN+rVV10": 0, "energy_eV": {"r²SCAN+rVV10": 14.29, "RPBE": 10.57, "rev-vdW-DF2": 13.06, "HSE06": 13.03}, "methods_on_the_sign": "they agree", "bonds_cut": {"C–Si": 4, "Si–Cl": 4}, "net_bonds_gained_by_the_rest": {"Si–Si": 3}, "its_ligands": "It had none of its 4 ligands, and took 4 from other atoms.", "atoms_tried": 2, "largest_move_of_the_rest_Å": 0.88}], "from_the_starting_surface": [{"leaves_as": "Si(g)", "its_unpaired_electrons_in_r²SCAN+rVV10": 2, "energy_eV": {"r²SCAN+rVV10": 11.77, "RPBE": 10.73, "rev-vdW-DF2": 11.4, "HSE06": 11.65}, "methods_on_the_sign": "they agree", "bonds_cut": {"C–Si": 3, "Si–O": 1}, "net_bonds_gained_by_the_rest": {"C–O": 1}, "atoms_tried": 1, "largest_move_of_the_rest_Å": 1.56}]}, "the_modified_layer": {"about": "All in r²SCAN+rVV10, as means over each group. For the surface's own atoms, two numbers are the values before and after the modification. Bonds are judged by distance. A back bond joins two of the starting surface's atoms, other than H and terminal groups, and counts as broken once it's 25% longer or another atom has gone into it. ICOHP (more negative for a stronger covalent bond, and not a bond energy) and the bond order ICOBI come from our DFT code's own, still provisional projection, and compare only between bonds of the same elements. Bader's charges are left out where their basins are in doubt. Löwdin's depend on the projection, and show only trends.", "added_atoms": [{"atoms": "6 Cl, bonded to 1 Si", "height_over_those_Å": 2.05, "Bader_charge_e": -0.77, "Löwdin_charge_e": -0.2, "Cl–Si": {"length_Å": 2.051, "ICOHP_eV": -7.62, "ICOBI": 0.89}}], "lowest_and_highest_added_atom_over_the_starting_top_Å": [-0.01, -0.0], "mean_distance_to_the_nearest_like_added_atom_Å": {"Cl": 3.13}, "the_surface's_atoms": [{"atoms": "6 Si, bonded to 1 Cl of the added atoms", "rise_Å": 0.01, "Bader_charge_e": [3.02, 2.93], "change_of_Löwdin_charge_e": -0.19, "back_bonds_an_atom": {"before": 3.0, "kept": 3.0}, "kept_back_bonds": {"to": "C", "length_Å": [1.877, 1.877], "ICOHP_eV": [-7.24, -7.11], "ICOBI": [0.805, 0.819]}}], "broken_back_bonds_in_the_cell": 0}, "levels_eV": {"about": "The edges are the highest filled and lowest empty levels on the mesh, from the vacuum over the top face. The whole slab's are often states of its untreated back, so the upper half's take only levels with a third or more of their weight above about the starting slab's middle, and can jump by 1 eV or more as a level crosses that share. They are a thin slab's, which may be surface states, and aren't the bulk's ionisation energy or electron affinity.", "edges": {"r²SCAN+rVV10": {"before": {"whole_slab": [-5.78, -2.99], "upper_half": [-6.0, -2.99]}, "after": {"whole_slab": [-6.54, -3.77], "upper_half": [-6.54, -3.77]}}, "HSE06": {"before": {"whole_slab": [-6.28, -2.91], "upper_half": [-6.44, -2.91]}, "after": {"whole_slab": [-7.01, -3.67], "upper_half": [-7.01, -3.67]}}}, "rise_of_the_vacuum_level_over_the_held_atoms'_potential": {"r²SCAN+rVV10": 0.77, "RPBE": 0.73, "rev-vdW-DF2": 0.71, "HSE06": 0.75}}, "other_structures": {"others_that_r²SCAN+rVV10_relaxed_to_within_0.01_to_0.2_eV_a_cell": 4}, "structure": {"about": "Relaxed in r²SCAN+rVV10, in Cartesian Å, and without its 84 deepest atoms.", "cell": [[10.652, 0.0, 0.0], [-5.326, 9.225, 0.0], [0.0, 0.0, 31.0]], "added": ["Cl 0.07 6.03 13.32", "Cl 5.37 0.02 13.32", "Cl -2.71 7.66 13.32", "Cl 2.60 1.64 13.32", "Cl 5.28 6.10 13.32", "Cl 8.05 1.55 13.32"], "others": ["H 0.03 0.79 13.35", "H 4.63 3.45 13.35", "H 3.38 8.10 13.34", "H 7.27 4.20 13.34", "H 2.67 5.45 13.32", "H -0.73 3.49 13.32", "O 2.70 7.56 12.90", "O -2.57 4.52 12.90", "O 0.00 3.01 12.90", "O 2.72 4.58 12.90", "O 5.43 3.16 12.90", "O 5.20 9.17 12.89", "Si 5.33 0.00 11.29", "Si -2.67 7.68 11.29", "Si 0.01 6.13 11.28", "Si 7.99 4.60 11.27", "Si 2.68 7.68 11.27", "Si 2.66 4.62 11.27", "Si 0.00 3.08 11.27", "Si 2.66 1.55 11.27", "Si 5.33 3.09 11.26", "Si 10.64 0.00 11.26", "Si 5.32 6.14 11.25", "Si 8.00 1.54 11.25", "C -0.89 7.68 10.69", "C 4.44 1.54 10.67", "C 1.78 0.00 10.67", "C 1.78 9.22 10.67", "C 7.10 6.14 10.67", "C 1.77 3.08 10.66", "C -0.89 4.61 10.65", "C 1.78 6.15 10.65", "C 4.45 7.69 10.65", "C 7.10 3.07 10.65", "C 4.43 4.61 10.63", "C -0.89 1.54 10.63"]}, "beyond_DFT": {"method": "The RPA is exact exchange and the random-phase approximation's correlation on PBEsol's orbitals, in our DFT code, as single points without spin on the r²SCAN+rVV10 structures, and rSE adds renormalised single excitations. The slabs have one shifted k-point, or 2×2 where that needed a large correction, and 10 Å or more of vacuum, and the response a cutoff of 200 eV, with our DFT code's own corrections for the mesh and that cutoff. A 2×2 mesh moved three such energies by at most 2%, and six with large corrections by 1 to 22% (about 0.02 eV at most). 400 eV moved three on Si(100) by about 1%. These values haven't been checked against measurements.", "k_mesh": "1×1", "reaction": "OH(surface) + HCl(g) → Cl(surface) + H₂O(g)", "mean_from_the_starting_surface_eV": {"RPA": 0.44, "RPA+rSE": 0.46}}, "run_times": ["r²SCAN+rVV10 relaxation of the starting surface in our DFT code, with other functionals' single points (132 atoms): 1,287 s on 16 vCPUs (Intel Xeon).", "r²SCAN+rVV10 relaxations of a gas in our DFT code, with other functionals' single points, 9 runs (1 to 5 atoms): 29 to 800 s each on 8 vCPUs (AMD EPYC).", "r²SCAN+rVV10 relaxations with the treatment undone, in our DFT code (132 atoms): 1,742 s on 16 vCPUs (Intel Xeon).", "r²SCAN+rVV10 relaxations of the surfaces that products leave behind, in our DFT code, with other functionals' single points, 2 runs (121 to 131 atoms): 4,160 to 5,456 s each on 16 vCPUs (AMD EPYC, Intel Xeon Platinum 8488C).", "HSE06 single points in our DFT code, from r²SCAN+rVV10's states, 2 runs (126 to 132 atoms): 1,256 to 2,546 s each on 32 vCPUs (AMD EPYC, Intel Xeon).", "basin hopping on the learned potentials PET-MAD-XS and PET-MAD-S (1.6), 2 runs (126 atoms): 1,682 to 1,987 s each on 16 vCPUs (AMD EPYC, Intel Xeon).", "r²SCAN+rVV10 relaxations of a coverage's candidates in our DFT code, with other functionals' single points (126 atoms): 1,977 s on 16 vCPUs (AMD EPYC).", "relaxations with a learned potential, and not DFT (126 atoms): 1 s on one shared H100.", "the RPA on PBEsol's orbitals, in our DFT code, 4 runs (2 to 132 atoms): 12 to 37 s each on one H100."]}